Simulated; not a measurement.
{"formula": "K3Tm3NpS8", "space_group": "R-3m", "property": "band gap", "method": {"name": "HSE06, without phonons or spin–orbit coupling", "program": "Our DFT code (and our DFT code for the ground state's spin–orbit coupling)", "known_error": "We have no test on such magnets, and in our tests on four magnetic dioxides of actinides HSE06 missed the measured gap by 0.3 eV on average."}, "notes": ["Whether the gap is direct is judged in the zone of the magnetic cell, which is twice as large as the crystal's primitive cell and folds its bands.", "Real 4f levels can lie within the gap, and absorb light below it.", "Spin–orbit coupling, which is left out, splits a partly filled f shell, and may change this gap markedly.", "The remaining notes are on the crystal's structure and ground state.", "Tm is calculated as trivalent, with its 4f electrons held in the core, so their moment and levels are left out. Its PAW file is pslibrary's, regenerated with an added f projector that was set by agreement with VASP.", "Tm's empty 4f level may really lie below the conduction band, and narrow the gap.", "A partly filled 5f shell has several states in r²SCAN, and a calculation can end in one that is up to 0.1 eV per atom above the lowest, with another gap and another ranking of the magnetic orders.", "The ground state's moments on neptunium are the spins alone, without the orbital moments that spin–orbit coupling brings. The real moments on neptunium, and their order, may be quite different, or they may vanish.", "r²SCAN puts the filled 5f levels of neptunium too high and the empty ones too low, so the real gap may be much wider than r²SCAN's.", "r²SCAN+rVV10 can choose the wrong magnetic order, or give one to a crystal that really has none."], "structure": {"cell": {"a": 7.895, "c": 22.028}, "sites": [["K", "9d", 0.5, 0, 0.5], ["Tm", "9e", 0.5, 0, 0], ["Np", "3a", 0, 0, 0], ["S", "6c", 0, 0, 0.2668], ["S", "18h", 0.1666, 0.8334, 0.0661]], "relaxed_in": "r²SCAN+rVV10", "starting_structure": "a calculated one from the Alexandria database"}, "values": {"band_gap_eV": 2.98, "gap_type": "indirect", "least_direct_gap_eV": 3.13, "band_gap_with_spin_orbit_eV": null}, "ground_state": {"method": "r²SCAN+rVV10", "program": "Our DFT code, and our DFT code for spin–orbit coupling", "energy_above_hull_meV_per_atom": 11, "band_gap_eV": 1.52, "band_gap_with_spin_orbit_eV": 1.34, "magnetic_order_without_4f_moments": "antiferromagnetic"}, "notes_on_the_results": {"notes": ["HSE06 with spin–orbit coupling isn't set up here for magnets. The change that the coupling makes in r²SCAN+rVV10 would leave a gap of 2.80 eV, but what it does to this partly filled shell there needn't hold in HSE06.", "The remaining notes are on the crystal's structure and ground state.", "The earlier builds can't add it with PAW files that hold 4f electrons in the core. The runs started from the ground state's moments, but not from its filling of the f orbitals, and may have ended in another. The two runs' gaps are 1.42 eV with the coupling and 1.60 eV without it, and the gap that is given adds that change to the ground state's own. The run with the coupling was started afresh, and also from the state without it. The starts ended within 0.1 meV per atom of each other, and the first is given."]}, "run_times": {"this_property": ["Our DFT code, HSE06 single point with band energies, 2 runs (30 atoms, 15 k-points, bands at 6 k-points, spin-polarised): 18 to 21 min each on 32 vCPUs (Intel Xeon).", "Our DFT code, PBEsol+U single point, 2 runs (30 atoms, 4 k-points, spin-polarised): 45 to 74 s each on 4 vCPUs (Intel Xeon).", "Our DFT code, PBEsol+U search for the lowest filling of the orbitals (30 atoms, 4 k-points, spin-polarised, light settings): 4.2 min on 4 vCPUs (Intel Xeon).", "Together these used 22 vCPU-hours."]}}